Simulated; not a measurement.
{"formula": "BaLa2S4", "space_group": "Cmcm", "property": "electric field gradients and quadrupole couplings", "method": {"name": "r²SCAN+rVV10", "program": "dft", "known_error": "In our tests on 74 crystals, 83 quadrupole couplings of various elements lay typically 10% from the measured ones, and within 25% four times in five, though small ones can be far off."}, "notes": ["The gradients are for atoms at rest. Vzz is the tensor's principal value of largest size. A coupling is the size of eQVzz/h, for the isotope's tabulated quadrupole moment Q (Stone, IAEA, INDC(NDS)-0833, 2021). A site's number counts its element's sites in the structure's order.", "The remaining notes are on the crystal's structure and ground state.", "The gap in r²SCAN+rVV10 is typically 20 to 30% too narrow, by our tests."], "caution": "The crystal's structure or ground state is in some doubt; see the notes after the results.", "structure": {"cell": {"a": 4.213, "b": 13.908, "c": 13.899}, "sites": [["Ba", "4c", 0, 0.1131, 0.25], ["La", "8f", 0, 0.3665, 0.0695], ["S", "4a", 0, 0, 0], ["S", "4c", 0, 0.4533, 0.25], ["S", "8f", 0, 0.2677, 0.6143]], "relaxed_in": "r²SCAN+rVV10", "starting_structure": "a calculated one from the Alexandria database"}, "values": {"sites": {"Ba": {"Vzz_1e21_V_per_m2": 7.87, "asymmetry": 0.33, "isotope": "137Ba", "quadrupole_coupling_size_MHz": 44.9, "highest_NQR_line_MHz": 22.8}, "La": {"Vzz_1e21_V_per_m2": -7.18, "asymmetry": 0.59, "Vzz_axis": "towards a neighbouring S", "isotope": "139La", "quadrupole_coupling_size_MHz": 35.7, "highest_NQR_line_MHz": 7.38}, "S1": {"Vzz_1e21_V_per_m2": -1.02, "asymmetry": 0.06, "isotope": "33S", "quadrupole_coupling_size_MHz": 1.71, "highest_NQR_line_MHz": 0.856}, "S2": {"Vzz_1e21_V_per_m2": 1.25, "asymmetry": 0.58, "isotope": "33S", "quadrupole_coupling_size_MHz": 2.09, "highest_NQR_line_MHz": 1.1}, "S3": {"Vzz_1e21_V_per_m2": -1.82, "asymmetry": 0.25, "isotope": "33S", "quadrupole_coupling_size_MHz": 3.05, "highest_NQR_line_MHz": 1.54}}}, "ground_state": {"method": "r²SCAN+rVV10", "program": "dft", "energy_above_hull_meV_per_atom": 38, "magnetic_order": "none"}, "notes_on_the_results": {"notes": ["The remaining notes are on the crystal's structure and ground state.", "The crystal lies 38 meV per atom above another structure of this formula, one built by analogy with a form of BaNd₂S₄, in space group Pnma."]}, "run_times": {"this_property": ["r²SCAN+rVV10 single point with electric field gradients (14 atoms, 96 k-points): 25 s on 4 vCPUs (AMD EPYC)."]}}